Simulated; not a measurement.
{"formula": "TiCoPdZn", "space_group": "P4mm", "property": "electric field gradients and quadrupole couplings", "method": {"name": "r²SCAN", "program": "our DFT code", "known_error": "In our tests on 74 crystals, none a known magnet or with a U, 83 quadrupole couplings lay typically 10% from the measured ones, but small ones can be far off, and in four salts with nearly degenerate d orbitals Fe's Mössbauer splittings were mostly 1.6 to 3 times too large."}, "notes": ["The gradients are for atoms at rest. Vzz is the tensor's principal value of largest size. A coupling is the size of eQVzz/h, for the isotope's tabulated quadrupole moment Q (Stone, IAEA, INDC(NDS)-0833, 2021).", "The gradient at Pd is what is left of large parts that cancel. In our repeats of gradients over 0.3 × 10²¹ V/m² that passed our other checks, our DFT code's and VASP's sizes differed by over a quarter at 3 of 36 sites of Pd and 12 of 55 of Pt.", "The gradients are those of the magnetic state, whose order, uneven filling of the orbitals or slight distortion can give a site a gradient or an asymmetry that the structure's symmetry forbids. Where it makes a site's atoms differ, the largest is given. An NQR line leaves out the hyperfine field of that order, which would split it.", "The remaining notes are on the crystal's structure and ground state.", "r²SCAN puts the magnetic metals Cr, Fe and Co too low in energy beside many of their compounds, so one that has been made can seem unstable, most of all where that element is among its competing phases.", "r²SCAN can give a metal moments that are too large, or that the real one lacks, and can choose the wrong order."], "caution": "Some of these results are doubtful; see the notes after them.", "values": {"sites": {"Ti": {"Vzz_1e21_V_per_m2": 1.28, "asymmetry": 0.0, "isotope": "49Ti", "quadrupole_coupling_size_MHz": 7.67, "highest_NQR_line_MHz": 1.64}, "Co": {"Vzz_1e21_V_per_m2": -0.97, "asymmetry": 0.0, "Vzz_axis": "along c", "isotope": "59Co", "quadrupole_coupling_size_MHz": 9.8, "highest_NQR_line_MHz": 2.1}, "Pd": {"Vzz_1e21_V_per_m2": -4.64, "asymmetry": 0.0, "isotope": "105Pd", "quadrupole_coupling_size_MHz": 74.0, "highest_NQR_line_MHz": 22.2}, "Zn": {"Vzz_1e21_V_per_m2": -1.99, "asymmetry": 0.0, "isotope": "67Zn", "quadrupole_coupling_size_MHz": 5.87, "highest_NQR_line_MHz": 1.76}}}, "structure": {"cell": {"a": 3.047, "c": 5.897}, "sites": [["Ti", "1a", 0, 0, 0], ["Co", "1b", 0.5, 0.5, 0.2288], ["Pd", "1b", 0.5, 0.5, 0.7284], ["Zn", "1a", 0, 0, 0.4656]], "relaxed_in": "r²SCAN", "starting_structure": "a calculated one from the Alexandria database"}, "ground_state": {"method": "r²SCAN", "program": "our DFT code", "energy_above_hull_meV_per_atom": 65, "magnetic_order": "ferromagnetic"}, "notes_on_the_results": {"notes": ["By Löwdin's projections, Co's d orbitals hold 7.87 electrons, and dxy + dx²−y² − (dxz + dyz)/2 − dz² is −0.04, with z along the axis of Vzz. These counts move charge from anions to cations, so they compare only between sites with like neighbours, and to about 0.03 electron. A positive imbalance makes Vzz more positive, but uneven p orbitals, which aren't counted, often outweigh it.", "At Ti, Pd and Zn, a coarser mesh of k-points may change the gradient by up to a quarter, or by 0.04 × 10²¹ V/m² where it is small."]}, "run_times": {"this_property": ["Our DFT code, r²SCAN single point with electric field gradients, 2 runs (4 atoms, spin-polarised): 58 s (7,056 k-points) and 2.5 min (17,576 k-points) on 16 vCPUs (Intel Xeon).", "Our DFT code, r²SCAN single point (4 atoms, 3,872 k-points, spin-polarised): 4.3 min on 4 vCPUs (Intel Xeon).", "Together these used 73 vCPU-minutes."]}}